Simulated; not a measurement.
{"material": "amorphous SiO₂/largely crystalline HfO₂ with an oxide layer of 75% Ga and 25% Y", "family": "dipole layers between amorphous silica and largely crystalline hafnia", "design": {"dopant": "Ga", "codopant": "Y", "share": 25}, "added_cations_1e14_per_cm2": {"Ga": 5.44, "Y": 1.81}, "method": "Learned potentials made this structure. NEP89 quenched the two films, and PET-MAD relaxed them, and then, with every mass set to 25 u, melted the middle of the stack at 5000 K, held it at 3200 K for 4.5 ps, cooled it to 1400 K in 9 ps and then to 100 K, and relaxed it. r²SCAN at 500 eV (PAW, Γ point, dipole correction) then relaxed it for up to 12 steps, towards 0.12 eV/Å. Atoms tagged 0 stayed where the potentials put them, and those tagged 2 moved as one body. The undoped stacks' and crystalline oxides' values were calculated beforehand in the DFT code, with the same PAW files. A threshold shift is the vacuum step of a blank, which is the same stack with a layer of HfO₂, less this stack's.", "check_against_measurements": "This method missed its check: for six elements, differences between mean shifts were 0.32 V off, where 0.25 was allowed and predicting no change gives 0.44. That supports a large change's direction, and not its size. The other quantities are unchecked. No measured shift was compared for Ga. Measured with Y alone, in other stacks: −0.14 V for 0.1 nm of its oxide, and −0.22 V for 0.7 nm (Zheng et al., IEEE Transactions on Electron Devices, 2022).", "limits": "There is no silicon channel, gate metal or fixed charge, and the layer was put at the interface by hand. The potentials have no explicit long-range electrostatics. PET-MAD's energies favour large dipoles more than r²SCAN's do, so it probably exaggerates differences between layers. The slab's free faces can set its gap. The melt's height is fixed by an assumed volume for each oxide, which the added thickness mostly repeats.", "note": "This is one small glass. Its step scatters from glass to glass by 0.6 to 1.2 V, depending on the layer, so only the mean of many is a prediction. A state's shares are as the DFT code divides it among the atoms, and another division would give other shares.", "zero_of_the_shifts": "The blank only adds HfO₂ to HfO₂, which should shift nothing, yet its vacuum step lies 0.26 ± 0.05 V from that of the stack with no layer, for an unknown cause. So the zero of these shifts is unsure by about that much, and those from the blank were mostly more negative than the measured ones. This layer's mean shift is negative from the blank and positive from the stack with no layer, so the calculation doesn't show which way it moves a threshold.", "threshold_shift_of_all_cells_V": {"mean": -0.03, "standard_error": 0.063, "cells": 128, "mean_from_the_stack_with_no_layer": 0.234}, "r2SCAN": {"vacuum_step_hafnia_less_silica_eV": -0.556, "slab_gap_eV": 4.111, "highest_filled_state_shares": {"O": 0.94, "Si": 0.0, "Hf": 0.02, "Ga": 0.02, "Y": 0.01}, "lowest_empty_state_shares": {"O": 0.64, "Si": 0.09, "Hf": 0.05, "Ga": 0.19, "Y": 0.02}, "threshold_shift_V": -1.305, "largest_force_left_eV_per_angstrom": 0.083, "dopants": {"Ga": {"effective_coordination_number": 4.0, "oxygen_bond_angstrom": 1.863, "share_of_its_oxygens_on_Si": 0.11, "share_of_its_oxygens_on_Hf": 0.67}, "Y": {"effective_coordination_number": 4.92, "oxygen_bond_angstrom": 2.209, "share_of_its_oxygens_on_Si": 0.0, "share_of_its_oxygens_on_Hf": 0.8}}, "Si_O_Si_bridges": 47, "oxygens_on_one_Si": 2, "O_O_bonds": 0}, "structure_from_the_learned_potentials": {"cell_angstrom": [10.5, 10.5, 29.0], "elements": "O O O O Si O Si O O O O O Si O O Si Si Si O Si Si O O O Si O Si O O Si O O O Si O O O O O Si Si O O Si O O O O O Si Si O O O O O O Si Si O Si O O O Si Si O O Si O O Si O Hf Hf O O O O O O O O O O O O Hf O O Hf Hf O O O Hf Hf O O Hf O Hf Hf O Hf Hf Hf Hf O O Hf O Hf O O O O O O O O O O Hf O O O O Hf Hf Hf Hf O O O O Hf O Hf O O Hf O O Ga O O Ga Y Ga O O O Y O Ga O O O Ga Ga O O O", "tags": "01001111001000010100011011110001001000001110110010001011111100011010110121211222221112211222122211121112112111222212111121112122211212222221211111111111111111111111", "positions_angstrom": [[7.958, 3.794, 7.714], [6.132, 8.536, 10.128], [5.118, 6.359, 5.414], [9.864, 5.05, 6.163], [2.871, 9.797, 9.54], [0.787, 2.855, 9.854], [3.459, 4.653, 11.024], [3.55, 6.366, 14.596], [9.252, 0.925, 7.865], [0.346, 1.408, 5.732], [4.905, 4.19, 11.633], [6.62, 9.999, 7.728], [1.799, 3.466, 8.676], [5.679, 4.941, 7.503], [5.818, 0.955, 5.555], [0.254, 7.696, 12.015], [1.825, 1.175, 6.41], [6.09, 8.542, 11.746], [1.164, 7.209, 6.621], [4.845, 2.131, 6.106], [5.746, 4.946, 5.87], [6.518, 3.616, 9.764], [6.734, 2.244, 11.954], [1.703, 10.051, 6.415], [0.918, 1.353, 10.456], [4.636, 8.144, 12.415], [8.138, 6.314, 11.792], [7.5, 4.826, 11.949], [5.318, 7.782, 7.744], [0.31, 5.913, 7.195], [3.46, 8.271, 6.069], [2.372, 4.345, 12.16], [8.858, 8.914, 8.894], [5.643, 9.071, 8.677], [2.865, 8.974, 10.897], [2.117, 8.838, 8.494], [7.311, 4.863, 5.405], [4.976, 3.59, 5.354], [1.847, 2.175, 7.698], [2.095, 8.552, 6.896], [9.413, 7.495, 9.438], [10.371, 9.154, 12.565], [7.763, 0.528, 10.152], [9.296, 1.217, 6.236], [9.617, 6.596, 12.44], [3.107, 3.959, 9.566], [4.357, 10.012, 8.995], [9.771, 6.56, 8.22], [8.28, 6.65, 10.216], [6.4, 3.652, 8.187], [5.002, 7.804, 6.144], [8.697, 2.614, 5.66], [0.214, 7.7, 10.395], [8.28, 0.032, 5.686], [10.323, 0.252, 10.008], [5.359, 3.916, 16.031], [3.559, 6.3, 10.835], [8.978, 0.02, 9.168], [7.427, 0.798, 11.723], [1.827, 7.403, 12.508], [6.719, 10.214, 6.091], [3.318, 1.574, 5.832], [5.481, 2.404, 7.616], [0.784, 1.234, 12.065], [10.279, 0.252, 12.926], [8.514, 4.124, 6.217], [2.324, 0.754, 9.91], [6.064, 8.851, 5.466], [6.427, 3.734, 11.357], [7.117, 7.458, 12.341], [1.253, 4.799, 7.927], [3.24, 7.638, 11.671], [6.269, 2.385, 21.823], [8.833, 9.574, 19.482], [7.734, 2.382, 23.215], [9.857, 7.694, 19.922], [10.21, 4.184, 19.92], [1.016, 5.885, 21.826], [1.016, 9.389, 21.822], [1.018, 2.388, 21.832], [8.992, 9.398, 21.625], [3.78, 7.639, 23.581], [2.772, 2.916, 17.749], [10.447, 2.192, 18.092], [6.629, 8.813, 14.789], [6.586, 4.13, 23.645], [3.743, 9.399, 21.626], [1.105, 0.483, 18.052], [4.078, 5.653, 17.857], [3.778, 4.137, 23.592], [5.156, 7.633, 22.116], [7.738, 5.882, 23.214], [7.194, 9.037, 18.47], [1.341, 7.638, 23.634], [8.994, 2.386, 21.633], [5.15, 0.635, 22.115], [3.993, 2.319, 16.126], [2.826, 9.151, 14.554], [6.986, 6.3, 19.104], [10.4, 0.638, 22.117], [4.955, 0.51, 19.939], [8.817, 5.784, 19.425], [3.455, 9.293, 19.504], [6.591, 7.633, 23.641], [3.188, 5.87, 19.611], [5.976, 0.329, 18.107], [7.738, 9.386, 23.211], [3.713, 2.463, 19.543], [7.764, 0.921, 19.01], [10.162, 0.596, 20.046], [2.488, 5.885, 23.211], [6.265, 9.384, 21.826], [2.487, 2.386, 23.22], [9.026, 4.137, 23.589], [4.772, 7.588, 19.933], [1.334, 0.635, 23.644], [5.926, 6.652, 16.67], [9.501, 6.502, 17.697], [1.529, 5.872, 18.273], [5.17, 2.275, 18.093], [9.025, 0.634, 23.59], [2.11, 9.202, 17.947], [4.933, 4.149, 20.011], [1.09, 3.92, 18.148], [6.583, 0.635, 23.64], [3.597, 1.297, 14.317], [3.776, 0.638, 23.588], [1.338, 4.139, 23.646], [10.403, 7.638, 22.113], [9.061, 2.383, 19.507], [0.754, 7.737, 18.253], [10.402, 4.134, 22.12], [2.184, 7.67, 19.868], [8.993, 5.888, 21.629], [9.03, 7.639, 23.582], [3.746, 5.883, 21.629], [2.487, 9.39, 23.21], [3.743, 2.39, 21.634], [5.15, 4.131, 22.12], [2.198, 0.948, 16.472], [6.267, 5.881, 21.829], [10.053, 5.934, 15.775], [4.748, 9.201, 17.936], [10.088, 9.546, 17.956], [2.064, 7.498, 14.817], [0.282, 0.43, 14.423], [8.736, 0.692, 12.65], [7.032, 7.23, 15.357], [4.941, 9.978, 14.446], [2.364, 4.817, 13.9], [0.963, 5.917, 14.306], [6.341, 10.116, 12.22], [5.449, 0.727, 16.166], [6.042, 4.452, 18.086], [0.105, 4.236, 16.452], [2.053, 0.343, 14.766], [2.359, 4.028, 19.9], [0.796, 7.599, 16.152], [2.94, 3.925, 15.33], [5.902, 7.654, 18.351], [4.255, 5.412, 16.011], [8.016, 3.922, 18.77], [8.281, 6.067, 14.936], [2.448, 0.728, 19.511]]}, "structure_after_r2SCAN": {"cell_angstrom": [10.5, 10.5, 29.0], "elements": "O O O O Si O Si O O O O O Si O O Si Si Si O Si Si O O O Si O Si O O Si O O O Si O O O O O Si Si O O Si O O O O O Si Si O O O O O O Si Si O Si O O O Si Si O O Si O O Si O Hf Hf O O O O O O O O O O O O Hf O O Hf Hf O O O Hf Hf O O Hf O Hf Hf O Hf Hf Hf Hf O O Hf O Hf O O O O O O O O O O Hf O O O O Hf Hf Hf Hf O O O O Hf O Hf O O Hf O O Ga O O Ga Y Ga O O O Y O Ga O O O Ga Ga O O O", "tags": "01001111001000010100011011110001001000001110110010001011111100011010110121211222221112211222122211121112112111222212111121112122211212222221211111111111111111111111", "positions_angstrom": [[7.958, 3.794, 7.714], [6.074, 8.512, 10.14], [5.118, 6.359, 5.414], [9.864, 5.05, 6.163], [2.877, 9.768, 9.569], [0.776, 2.828, 9.84], [3.427, 4.595, 11.109], [3.42, 6.101, 14.895], [9.252, 0.925, 7.865], [0.346, 1.408, 5.732], [4.894, 4.132, 11.654], [6.62, 9.999, 7.728], [1.799, 3.466, 8.676], [5.679, 4.941, 7.503], [5.818, 0.955, 5.555], [0.227, 7.654, 12.029], [1.825, 1.175, 6.41], [6.021, 8.522, 11.768], [1.164, 7.209, 6.621], [4.845, 2.131, 6.106], [5.746, 4.946, 5.87], [6.503, 3.618, 9.76], [6.73, 2.219, 11.932], [1.703, 10.051, 6.415], [0.911, 1.338, 10.48], [4.566, 8.112, 12.462], [8.095, 6.31, 11.798], [7.473, 4.814, 11.943], [5.318, 7.782, 7.744], [0.31, 5.913, 7.195], [3.46, 8.271, 6.069], [2.394, 4.272, 12.287], [8.858, 8.914, 8.894], [5.643, 9.071, 8.677], [2.842, 8.895, 10.895], [2.117, 8.838, 8.494], [7.311, 4.863, 5.405], [4.976, 3.59, 5.354], [1.847, 2.175, 7.698], [2.095, 8.552, 6.896], [9.396, 7.486, 9.445], [10.383, 9.139, 12.519], [7.74, 0.506, 10.14], [9.296, 1.217, 6.236], [9.559, 6.592, 12.474], [3.071, 3.938, 9.623], [4.357, 10.012, 8.995], [9.771, 6.56, 8.22], [8.256, 6.652, 10.221], [6.4, 3.652, 8.187], [5.002, 7.804, 6.144], [8.697, 2.614, 5.66], [0.191, 7.653, 10.405], [8.28, 0.032, 5.686], [10.321, 0.247, 9.999], [5.138, 3.511, 16.364], [3.533, 6.234, 10.889], [8.971, 0.018, 9.175], [7.386, 0.755, 11.719], [1.767, 7.294, 12.516], [6.719, 10.214, 6.091], [3.318, 1.574, 5.832], [5.481, 2.404, 7.616], [0.741, 1.224, 12.085], [10.24, 0.217, 12.922], [8.514, 4.124, 6.217], [2.322, 0.721, 9.959], [6.064, 8.851, 5.466], [6.416, 3.709, 11.356], [7.054, 7.433, 12.34], [1.253, 4.799, 7.927], [3.174, 7.57, 11.714], [5.905, 1.904, 22.114], [8.491, 9.096, 19.758], [7.37, 1.902, 23.507], [9.515, 7.21, 20.205], [9.886, 3.714, 20.209], [0.652, 5.405, 22.118], [0.652, 8.909, 22.114], [0.654, 1.908, 22.124], [8.628, 8.918, 21.917], [3.416, 7.158, 23.873], [2.484, 2.577, 17.969], [10.135, 1.749, 18.364], [6.408, 8.485, 14.962], [6.222, 3.65, 23.936], [3.379, 8.919, 21.918], [0.759, 0.008, 18.327], [3.922, 5.359, 18.15], [3.414, 3.656, 23.884], [4.792, 7.153, 22.408], [7.374, 5.402, 23.506], [6.86, 8.556, 18.746], [0.977, 7.157, 23.926], [8.63, 1.906, 21.925], [4.786, 0.155, 22.406], [3.72, 1.98, 16.385], [2.561, 8.828, 14.803], [6.68, 5.828, 19.358], [10.036, 0.158, 22.409], [4.611, 0.027, 20.223], [8.507, 5.311, 19.706], [3.142, 8.835, 19.801], [6.227, 7.153, 23.932], [2.911, 5.402, 19.887], [5.644, -0.136, 18.403], [7.374, 8.906, 23.503], [3.342, 2.014, 19.818], [7.44, 0.45, 19.28], [9.827, 0.118, 20.321], [2.124, 5.405, 23.503], [5.901, 8.904, 22.118], [2.123, 1.906, 23.512], [8.662, 3.657, 23.88], [4.463, 7.134, 20.23], [0.97, 0.155, 23.936], [5.731, 6.292, 16.829], [9.29, 5.947, 17.967], [1.315, 5.417, 18.524], [4.824, 1.813, 18.396], [8.661, 0.154, 23.882], [1.788, 8.753, 18.278], [4.577, 3.697, 20.3], [0.758, 3.49, 18.386], [6.219, 0.155, 23.932], [3.366, 0.951, 14.601], [3.412, 0.158, 23.88], [0.974, 3.659, 23.938], [10.039, 7.158, 22.404], [8.754, 1.904, 19.795], [0.47, 7.255, 18.59], [10.038, 3.654, 22.412], [1.876, 7.192, 20.184], [8.629, 5.408, 21.92], [8.666, 7.159, 23.874], [3.382, 5.402, 21.92], [2.123, 8.909, 23.502], [3.379, 1.91, 21.926], [4.786, 3.651, 22.412], [1.855, 0.528, 16.758], [5.903, 5.401, 22.121], [9.916, 5.545, 15.994], [4.42, 8.732, 18.21], [9.758, 9.052, 18.245], [1.892, 7.175, 15.172], [0.129, 0.343, 14.454], [8.703, 0.646, 12.624], [6.867, 6.929, 15.568], [4.698, 9.623, 14.72], [2.29, 4.613, 14.071], [0.842, 5.694, 14.47], [6.32, 10.076, 12.222], [5.152, 0.312, 16.462], [5.745, 3.94, 18.434], [-0.023, 3.815, 16.586], [1.802, 0.029, 15.02], [2.02, 3.564, 20.165], [0.608, 7.18, 16.492], [2.815, 3.618, 15.466], [5.558, 7.157, 18.601], [4.146, 5.095, 16.282], [7.715, 3.439, 19.058], [8.179, 5.842, 15.134], [2.111, 0.305, 19.76]]}, "run_times": ["melt and quench of 2 cells with the learned potential PET-MAD, 64 runs (164 atoms): 2,656 to 9,174 s each on 4 vCPUs (AMD EPYC, Intel Xeon).", "r²SCAN relaxation, 128 runs (164 atoms): 116 to 869 s each on 16 vCPUs (AMD EPYC, Intel Xeon).", "HSE06 single point, 4 runs (164 atoms): 796 to 1,583 s each on 16 vCPUs (Intel Xeon)."]}